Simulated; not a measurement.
{"formula": "La2YNpO8", "space_group": "P2/m", "property": "band gap", "method": {"name": "HSE06, without phonons or spin–orbit coupling, but for the values that name the coupling", "program": "dft", "known_error": "In our three tests on gaps that end in an empty f level, HSE06 without spin–orbit coupling lay 0 to 1.1 eV above the measured optical gap."}, "notes": ["The change that spin–orbit coupling makes to the gap is from HSE06 made self-consistent with it.", "Coordinates of k are in the reciprocal axes of the conventional cell."], "structure": {"cell": {"a": 3.958, "b": 7.582, "c": 5.607, "beta": 94.74}, "sites": [["La", "2i", 0, 0.2438, 0], ["Y", "1g", 0.5, 0, 0.5], ["Np", "1h", 0.5, 0.5, 0.5], ["O", "2m", 0.0131, 0, 0.2558], ["O", "2n", 0.0626, 0.5, 0.2887], ["O", "4o", 0.463, 0.2811, 0.7227]], "relaxed_in": "r²SCAN", "starting_structure": "a calculated one from the Alexandria database"}, "values": {"band_gap_eV": 1.91, "gap_type": "indirect", "valence_top_at": "zone-boundary point k = (0, 0.5, 0)", "conduction_bottom_at": "zone-boundary point k = (0.5, 0.5, 0)", "least_direct_gap_eV": 2.14, "least_direct_gap_at": "zone-boundary point k = (0.5, 0, 0)", "band_gap_with_spin_orbit_eV": 1.72, "least_direct_gap_with_spin_orbit_eV": 1.98}, "ground_state": {"method": "r²SCAN", "program": "dft", "energy_above_hull_meV_per_atom": 76, "band_gap_eV": 0.76, "band_gap_with_spin_orbit_eV": 0.67, "magnetic_order": "none"}, "run_times": {"this_property": ["HSE06 single point with band energies, 2 runs (12 atoms): 37 s (24 k-points, bands at 1 k-point) and 3.3 min (84 k-points, bands at 8 k-points) on 16 vCPUs (Intel Xeon).", "HSE06+SOC single point with band energies (12 atoms, 24 k-points, bands at 1 k-point): 3.9 min on 16 vCPUs (Intel Xeon).", "Together these used 2.1 vCPU-hours."]}}